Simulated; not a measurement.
{"film": "CoAl", "face": "CoAl(110)", "precursor": "CoCp(CO)2", "co_reactants": ["Al(CH3CH(CH2)CH3)3"], "abbreviations": {"CH3CH(CH2)CH3": "isobutyl, C4H9", "CpH": "cyclopentadiene, C5H6", "Cp": "cyclopentadienyl, C5H5"}, "about": "A calculated cycle of thermal atomic layer deposition (ALD), in growth on one face of the film itself, so it says nothing of nucleation on another material. Its values are calculated, and use a measurement only where they say so. The precursor and the process may never have been tried, and volatility wasn't calculated. * marks an adsorbed species, (g) a gas and (s) a solid. Formulas show which atoms are joined, and no multiple bonds.", "caveat": "In rev-vdW-DF2's tests of this slab with Cl, CO and an adatom, a finer k-mesh than the energies' moved an energy of adsorption by up to 0.02 eV (0.8%), a wider cell (where the site was the same) by 0.006 eV (0.3%), and more held layers by 0.04 eV (1.9%), where the percentages are of those energies' mean size. The clean slab has no moment in rev-vdW-DF2, but r²SCAN+rVV10 has a magnetic state that is 41 meV an atom lower, which isn't used.", "series": ["Thermal ALD on CoAl(110) with Al(CH3CH(CH2)CH3)3, in which the metal's precursor changes", "Thermal ALD on CoAl(110) from CoCp(CO)2, in which the co-reactant changes", "Thermal ALD from CoCp(CO)2 and Al(CH3CH(CH2)CH3)3, in which the film or its face changes"], "conditions": "CoCp(CO)2 at 10 Pa for 2 s, then Al(CH3CH(CH2)CH3)3 at 100 Pa for 10 s, each followed by 5 s in vacuum.", "method": {"slab": "The slab was cut from the crystal at rev-vdW-DF2's lattice (a = 2.839 Å), and is 6.2 Å thick, with its lowest 50% of atoms held and Al and Co outermost. It's the face that NiAl and RhAl have lowest in rev-vdW-DF2, and its surface energy is 5% above that of CoAl's own lowest, (210), at the middle of the film's range of chemical potentials.", "dft": "Plane-wave PAW DFT in our DFT code. Each adsorbed fragment and each step was calculated alone on a slab about 11 to 14 Å wide. Learned potentials proposed poses and paths, and rev-vdW-DF2 gave the structures and the adsorbates' harmonic vibrations. r²SCAN+rVV10, optB88-vdW and RPBE are single points on those. optB88-vdW is close kin to rev-vdW-DF2, so their agreement shows little. RPBE has no dispersion, and can leave a molecule unbound on those structures, which acts as a false barrier to its landing, so its kinetics means little for bulky precursors. r²SCAN+rVV10 would make this slab a magnet, so for states with a moment it ran without spin, and rev-vdW-DF2's change with spin was added. ", "network": "The steps were listed by rule: the loss of each ligand, the scissions of small fragments, chosen transfers of H and of ligands, and the ways to volatile products. A step outside that list may be faster. A metal complex or silane that any of our cycles doses is taken only in the pose in which it lands, even where a step makes it on the face. Some have a form that is lower by 0.2 to about 2 eV, so such a step can be far too slow. A larger ligand breaks down only by the one or two routes that a rough search with the learned potential PET-MAD found easiest, and takes H in one order. That choice matters: for one Ru precursor, adding other cycles' carbon fragments cut the growth 7 to 600 times, and the precursor's own deposition thousands of times. The co-reactant by itself runs on all this cycle's steps, which depend on the precursor's ligands, so its own deposit, and whether growth counts as self-limited, can differ greatly between cycles on one face.", "rates": "Harmonic transition-state theory, on the adsorbates' own modes less a saddle's lowest, with those under 50 cm⁻¹ raised to that, and ideal gases with their full entropy. There's no tunnelling, and equivalent paths count once. Diffusion and a molecule's landing in its adsorbed state are assumed to have no barrier. An atom joins or leaves a solid, with no barrier, as a bare adatom. On a flat face a lone one usually lies well above the solid, so the last ligand may leave more easily at a real step or island. A metal atom can also do so with one of the face's O, as at a kink, and in a further run with one halogen. Either can give etching, which may or may not be real. Where DFT's layers of a compound film's own elements, or of Al or Zn, gather into islands, atoms also pass straight between those and the solids, which can speed etching as well as growth, though a step's values are a lone adatom's. Other atoms first have to leave theirs.", "simulation": "Our own mean-field rate equations, with 15 sites a nm² and nothing fitted to measurements, ran from the clean face for up to 100 cycles. Residues can go on building up for thousands, so even a growth that isn't marked as still changing may later fall, or stop. By-products never return, one with a metal, Si or B but no C or H leaves no faster than its vapour pressure in that functional allows (where it isn't also a reactant, and the calculated solids and 100 Pa of O2 can make it up; RPBE's is often many powers of ten above the others', and can give false etching), and the face keeps its structure. In a cycle, residues stay on top and block the face, and a solid that their chemical potentials favour is only noted. The precursor was also run by itself, on the steps that all its cycles on this face share, and once more with its metal's carbides, nitrides, oxides and phosphides free to grow and one atomic layer of the film within reach. Any carbon of its own can also become graphite, with no barrier, in a third such run, and in no other. In those three its own O, and its N except on a nitride, are crowded as its other fragments are. No other solid has a surface of its own, so the model can miss the growth of an oxide that ends a real window. The cycles ended sooner only where they repeated exactly, or were very slow to integrate. Any others are marked as still changing if their deposit varied by over 5% plus 0.005 atoms a nm² in the last 30, unless they swing. A swing's mean can depend on the time steps. The metal and each calculated compound of the film's two elements can grow, with no barrier to nucleation or to mixing, though a bare metal atom reaches a compound only through its pure solid, and one atomic layer of the earlier film can react in each cycle, or in the whole of a reactant's run by itself. Many windows rest on that depth. Bare foreign adatoms that are under 1e-20 a site name no solid, unless the face also holds islands of them, or bare carbon chains.", "crowding": "A fragment's binding weakens as in DFT's layers of it, or of one with the same two or more atoms other than H, and steeply beyond the densest, which a small cell can make too sharp for a large ligand. Any other, and NH3, is raised by the layer's spreading pressure times its van der Waals footprint, and if it's volatile by at most its binding. Any attraction in DFT's layers is left out, unless single atoms gather into islands. A gas with a calculated vapour pressure counts as volatile above 1e-4 Pa, a sharp switch that can itself start or stop the growth. Only this cycle's own layers lend their curves, so another cycle on this face may crowd the same fragment differently. A molecule that may lie on top of the layer takes almost no room, so one that evaporates slowly can pile up past a layer. A metal complex's saddle is raised as its reactants are, and any other by the mean of its two sides. There are no hydrogen bonds between unlike species, so NH3 and H2O are hindered too much. In 5678 of our rev-vdW-DF2 calculations of a fragment or a saddle in a layer of another, made after this rule was chosen, the mean rise was 0.52 eV, and 0.80 eV by this rule, whose mean error was 0.50 eV (77% of the rises' mean size). 40% of those layers were of O, CO, Cl or F, and 75% on pure metals. A full layer can jam, since a step's products need their whole size in it, which can give a false lack of growth. Growth can be very sensitive to those sizes: making one residue 7% smaller cut one cycle's a hundredfold, and giving fragments that differ only in H their own sizes, in place of one, moved some onsets by over 200 K, in several functionals alike. The model also assumes that H crowds only H, that bare metal atoms crowd only each other, that a co-reactant's own O, N, halogen, Si, B, Al or Zn species crowd only each other (but for O beside a halide or oxide precursor), and that all the rest crowd each other. In DFT's layers those groups do crowd each other. The assumption stands in for a real layer's defects and for reactions on top of it, so the groups' amounts can add up to more than a real face holds. One further run has a single group. Where a layer was calculated in two cells, and its lone fragment binds more strongly in the wider one than in the narrower, that gain counts as part of the crowding here, also for the fragments that take its curve, and so isn't in the printed steps."}, "checks_against_measurements": ["This model missed our pass mark against published processes (70% of each outcome right, and temperatures within 50 K, better than guessing their median and 75% in order). So did an earlier version, whose cases guided its changes. It ran at its own doses, on flat faces, and is fitted to no case, but wasn't built blind to any. Growth counted, self-limited or not, at any temperature that the paper tried, unless one foreign solid stayed favoured. The figures are rev-vdW-DF2's. Its new cases are too few for a pass. Of 6 processes that grew the metal, it grew it in 3, but all of those are just old cases with one more dose. In 6 that grew an oxide or a nitride, it grew no metal, but nothing else either. For 7 precursors, its temperatures of decomposition were a mean 219 K from the published ones (42% of the absolute temperature; +162 K with its sign), or 120 K (23%; +40 K) if their carbon can become graphite, against 85 K for guessing their median. Many of the published ones are only upper bounds, and one is disputed. On the old cases, which are no test of the changes, it grew the metal in 19 of the 24 that did (RPBE in 4, and rev-vdW-DF2 in 2 if every adsorbate crowds every other), and wrongly in 3 of the 11 that didn't. It was off by 78 K (16%; +58 K) in 18 lowest reported temperatures of growth, against 47 K for guessing, and by 267 K (50%; +255 K) in 8 of decomposition, or 126 K (24%; +37 K) with graphite, against 86 K. Temperatures outside 50 to 650 °C count as those ends, and without graphite 9 of the 15 precursors didn't decompose below 650 °C. Most of the processes that grew the metal burn the ligands of Ru, Rh or Ir, and none confirms the model's growth from a chloride, or of a silicide or an aluminide.", "Against the tabulated enthalpies of 26 whole reactions of 12 precursors (halides, carbonyls and RuO₄), for each molecule of precursor, the mean absolute error was 1.57 eV (47% of the mean size) in rev-vdW-DF2, 1.59 (47%) in r²SCAN+rVV10, 1.94 (57%) in optB88-vdW and 1.76 (52%) in RPBE. Every one was too far uphill in every method, so the methods' spread doesn't show this error. VASP repeated three of them in all but RPBE, and was a further 0.05 to 0.36 eV uphill (2% to 13% of the error). In rev-vdW-DF2, 93 differences between them of over 0.3 eV (5.1 on average) were 15% off, and 95% had the right sign. So rev-vdW-DF2 missed our pass mark (0.5 eV and 15%). For 3 that burn two precursors' ligands, the mean absolute error was 5.53 eV (8.9% of the mean size) in rev-vdW-DF2, 4.46 (7.1%) in r²SCAN+rVV10, 5.67 (9.1%) in optB88-vdW and 4.88 (7.8%) in RPBE. So rev-vdW-DF2 missed our pass mark (the same).", "Against 15 barriers of small molecules on Ru, Rh, Ir and NiAl, derived from measurements (three are those of functionals that match molecular beams, one of them RPBE), the mean absolute error was 0.41 eV (46% of the mean size) in rev-vdW-DF2, 0.50 (55%) in r²SCAN+rVV10, 0.35 (39%) in optB88-vdW and 0.16 (18%) in RPBE. On average rev-vdW-DF2 put the 7 from the gas 0.56 eV (77%) too low, the 5 splittings on the surface 0.29 eV (31%) too low and the 3 recombinations 0.28 eV (22%) too high. In rev-vdW-DF2, 29 differences between them of over 0.2 eV (0.87 on average) were 58% off, and 86% had the right sign. So rev-vdW-DF2 missed our pass mark (0.2 eV and 25%, with differences under 50% off and 85% right in sign). RPBE met it. Trends between faces are barely tested. No measured case had a halogen, a precursor or a large ligand, or was on Mo or a silicide.", "Against 9 binding energies of H, O and small molecules on Ru, Rh and Ir, derived from measurements, the mean absolute error was 0.33 eV (29% of the mean size) in rev-vdW-DF2, 0.49 (43%) in r²SCAN+rVV10, 0.33 (29%) in optB88-vdW and 0.29 (25%) in RPBE. In rev-vdW-DF2, all of them were too strong. RPBE's error is mostly that of NH₃ and two alkanes, which it binds too weakly or not at all. In rev-vdW-DF2, 7 differences between them of over 0.2 eV (0.61 on average) were 25% off, and 100% had the right sign. So rev-vdW-DF2 missed our pass mark (0.2 eV and 25%, with differences under 50% off and 85% right in sign). Trends between faces are barely tested. No measured case had a halogen, a precursor or a large ligand, or was on Mo or a compound."], "this_network": {"fragments": 78, "steps": {"with a saddle": 104, "with no saddle on their lowest proposed path": 3, "with an estimated top": 2}, "layers": 15}, "how_steps_are_given": "Each functional's list is the reaction energy and the barrier (electronic, in eV), and log10 of the rate constant per second at 200, 300 and 400 °C. All are for the bare face, and count from reactants that lie apart, so crowding changes them. A rate is the constant times each reactant's coverage, and a landing's is for one site at its dose's pressure. The bonds and the prefactor are rev-vdW-DF2's, and the prefactor goes with the electronic barrier at 300 °C. The lists of fastest steps rank only scissions, chosen transfers and desorption, and not additions or most other reverse steps, which may be faster.", "cycle": {"simulation": "rev-vdW-DF2's at 400 °C", "outcome": "no growth of CoAl, with solid C favoured", "route": "A closed route for one unit of film, which doesn't run at any useful rate. It's pieced together from the commonest steps in any of that simulation's cycles, with a preference for taking up a co-reactant and for ordinary by-products.", "net": {"reaction": "Al(CH3CH(CH2)CH3)3(g) + CoCp(CO)2(g) → CoAl(s) + CpH(g) + CH3CH(CH3)CH3(g) + 2 CH3C(CH2)CH3(g) + 2 CO(g)", "electronic energy, and free energy at 200, 300 and 400 °C with each gas at 1 bar, in eV": {"rev-vdW-DF2": [1.22, -1.84, -2.43, -3.0], "r²SCAN+rVV10": [1.4, -1.66, -2.25, -2.83], "optB88-vdW": [1.31, -1.75, -2.34, -2.91], "RPBE": [0.44, -2.63, -3.21, -3.79]}, "agreement": "The functionals agree on the sign at 300 °C, where they differ by up to 0.96 eV, or 38% of its mean size.", "by_other_methods": {"about": "Enthalpy at 298 K, partly from measurement. The gases and the solid's free atoms are in each method, in Gaussians, with rev-vdW-DF2's vibrations. The atoms condense by their elements' measured enthalpies of sublimation (CRC Handbook, 2000), and a compound forms from its elements in rev-vdW-DF2. It has no spin–orbit coupling, whose lowering of a heavy atom would put deposition further downhill. No rate or simulation uses it. Against the tabulated enthalpies of 12 reductions of gaseous halides and oxides by H₂, the mean absolute error was 0.46 eV (20% of the mean size) in ωB97M-V, 0.55 (23%) in ωB97M(2) and 0.35 (15%) in CCSD(T). So ωB97M-V missed our pass mark (0.5 eV and 15%). On the 26 reactions by which the slabs' methods were checked, the mean absolute error was 0.72 eV (21% of the mean size) in ωB97M-V, 0.85 (25%) in ωB97M(2) and 0.32 (9.4%) in CCSD(T). On the 3 that burn ligands, the mean absolute error was 1.68 eV (2.7% of the mean size) in ωB97M-V, 1.68 (2.7%) in ωB97M(2) and 0.32 (2.1%) in CCSD(T) (on the 1 that gave a value). No scored case had Rh or Ir. The double hybrid ωB97M(2) can break down on Ni and Co complexes: it gives 4.0 eV for Ni(CO)4 → Ni + 4 CO, over twice CCSD(T)'s 1.9. No scored case had Co.", "enthalpy_at_25_°C_eV": {"ωB97M-V": -0.52, "ωB97M(2)": 2.52}}}, "doses": [{"dose": "CoCp(CO)2", "sum": "CoCp(CO)2(g) + H* → Co(s) + CpH(g) + 2 CO(g)", "steps": [{"step": "CoCp(CO)2(g) → CoCp(CO)2*", "rev-vdW-DF2": [-2.89, 0.0, 3.8, 3.7, 3.7], "r²SCAN+rVV10": [-3.22, 0.0, 3.8, 3.7, 3.7], "optB88-vdW": [-2.83, 0.0, 3.8, 3.7, 3.7], "RPBE": [-1.26, 0.0, 3.8, 3.7, 3.7]}, {"step": "CoCp(CO)2* → CoCp(CO)* + CO*", "rev-vdW-DF2": [-0.75, 0.03, 11.9, 11.9, 12.0], "r²SCAN+rVV10": [-0.96, 0.0, 12.3, 12.2, 12.2], "optB88-vdW": [-0.72, 0.02, 12.0, 12.0, 12.1], "RPBE": [-0.81, 0.04, 11.8, 11.9, 11.9], "bonds_at_the_saddle": "Co–C 2.32 Å", "log10_prefactor": 12.2}, {"step": "CoCp(CO)* → Co(Cp)* + CO*", "rev-vdW-DF2": [-0.31, 0.22, 11.0, 11.5, 11.8], "r²SCAN+rVV10": [-0.21, 0.28, 10.3, 10.9, 11.3], "optB88-vdW": [-0.36, 0.17, 11.5, 11.8, 12.1], "RPBE": [-0.76, 0.0, 13.0, 13.1, 13.1], "bonds_at_the_saddle": "Co–C 2.48 Å", "log10_prefactor": 13.4}, {"step": "Co(Cp)* → Co* + (Cp)*", "note": "Its top is the highest of several saddles.", "rev-vdW-DF2": [0.71, 1.34, -1.1, 1.3, 2.9], "r²SCAN+rVV10": [-2.6, 0.0, 1.8], "optB88-vdW": [0.83, 1.39, -1.6, 0.9, 2.6], "RPBE": [1.63, -4.1, -1.2, 0.8], "bonds_at_the_saddle": "Co–C 2.05 Å", "log10_prefactor": 13.1}, {"step": "(Cp)* + H* → CpH*", "rev-vdW-DF2": [0.09, 0.9, 3.3, 5.1, 6.3], "r²SCAN+rVV10": [0.09, 1.01, 2.1, 4.1, 5.4], "optB88-vdW": [0.06, 0.87, 3.6, 5.3, 6.5], "RPBE": [-0.01, 0.79, 4.5, 6.1, 7.1], "bonds_at_the_saddle": "C–H 1.46 Å", "log10_prefactor": 13.0}, {"step": "CpH* → CpH(g)", "rev-vdW-DF2": [2.0, 2.0, -2.5, 1.1, 3.6], "r²SCAN+rVV10": [2.39, 2.39, -6.6, -2.3, 0.7], "optB88-vdW": [1.82, 1.82, -0.5, 2.7, 5.0], "RPBE": [0.71, 0.71, 11.3, 12.5, 13.1], "log10_prefactor": 18.7}, {"step": "CO* → CO(g)", "times": "2", "rev-vdW-DF2": [2.3, 2.3, -7.9, -3.8, -0.9], "r²SCAN+rVV10": [2.53, 2.53, -10.3, -5.8, -2.6], "optB88-vdW": [2.23, 2.23, -7.1, -3.2, -0.4], "RPBE": [1.9, 1.9, -3.6, -0.3, 2.1], "log10_prefactor": 16.4}, {"step": "Co* → Co(s)", "note": "r²SCAN+rVV10's energy is left out, since the adatom's borrowed change with spin wouldn't cancel against the solid's own. That functional's simulation still uses it.", "reaction_energy_eV": {"rev-vdW-DF2": -0.96, "optB88-vdW": -0.91, "RPBE": -0.7}}]}, {"dose": "Al(CH3CH(CH2)CH3)3", "sum": "Co(s) + Al(CH3CH(CH2)CH3)3(g) → CoAl(s) + CH3CH(CH3)CH3(g) + 2 CH3C(CH2)CH3(g) + H*", "steps": [{"step": "Al(CH3CH(CH2)CH3)3(g) → Al(CH3CH(CH2)CH3)3*", "rev-vdW-DF2": [-1.84, 0.0, 4.8, 4.7, 4.7], "r²SCAN+rVV10": [-2.13, 0.0, 4.8, 4.7, 4.7], "optB88-vdW": [-1.87, 0.0, 4.8, 4.7, 4.7], "RPBE": [0.48, 0.48, -6.2, -5.3, -4.7]}, {"step": "Al(CH3CH(CH2)CH3)3* → Al(CH3CH(CH2)CH3)2* + CH3CH(CH2)CH3*", "note": "Its lowest proposed path had no saddle. Any further barrier is the height of a pose on that path over the lowest one.", "rev-vdW-DF2": [-0.83, 0.0, 13.0, 13.1, 13.1], "r²SCAN+rVV10": [-0.94, 0.0, 13.0, 13.1, 13.1], "optB88-vdW": [-0.76, 0.0, 13.0, 13.1, 13.1], "RPBE": [-0.82, 0.0, 12.9, 12.9, 12.8], "log10_prefactor": 13.1}, {"step": "Al(CH3CH(CH2)CH3)2* → Al(CH3CH(CH2)CH3)* + CH3CH(CH2)CH3*", "rev-vdW-DF2": [-0.32, 0.22, 10.0, 10.6, 10.9], "r²SCAN+rVV10": [-0.43, 0.24, 9.8, 10.4, 10.8], "optB88-vdW": [-0.13, 0.32, 9.0, 9.7, 10.2], "RPBE": [-0.63, 0.02, 12.2, 12.4, 12.4], "bonds_at_the_saddle": "Al–C 2.47 Å", "log10_prefactor": 12.5}, {"step": "CH3CH(CH2)CH3* → CH3C(CH2)CH3* + H*", "times": "2", "rev-vdW-DF2": [-0.64, 0.17, 11.3, 11.4, 11.5], "r²SCAN+rVV10": [-0.73, 0.14, 11.6, 11.7, 11.7], "optB88-vdW": [-0.54, 0.26, 10.3, 10.6, 10.8], "RPBE": [-0.38, 0.39, 8.9, 9.4, 9.8], "bonds_at_the_saddle": "C–H 1.47 Å", "log10_prefactor": 12.9}, {"step": "Al(CH3CH(CH2)CH3)* + H* → Al* + CH3CH(CH3)CH3*", "rev-vdW-DF2": [0.73, 1.88, -7.1, -3.6, -1.1], "r²SCAN+rVV10": [0.87, 1.97, -8.1, -4.4, -1.8], "optB88-vdW": [0.68, 1.92, -7.5, -4.0, -1.5], "RPBE": [0.95, 2.03, -8.7, -4.9, -2.3], "bonds_at_the_saddle": "Al–C 2.21 Å, C–H 1.43 Å", "log10_prefactor": 12.9}, {"step": "CH3CH(CH3)CH3* → CH3CH(CH3)CH3(g)", "rev-vdW-DF2": [0.47, 0.47, 10.8, 11.6, 12.1], "r²SCAN+rVV10": [0.54, 0.54, 10.1, 11.0, 11.6], "optB88-vdW": [0.54, 0.54, 10.1, 11.0, 11.5], "RPBE": [-0.26, 0.0, 13.0, 13.1, 13.1], "log10_prefactor": 15.7}, {"step": "CH3C(CH2)CH3* → CH3C(CH2)CH3(g)", "times": "2", "rev-vdW-DF2": [1.22, 1.22, 5.2, 7.4, 8.9], "r²SCAN+rVV10": [1.47, 1.47, 2.5, 5.2, 7.1], "optB88-vdW": [1.1, 1.1, 6.4, 8.4, 9.8], "RPBE": [0.08, 0.08, 13.0, 13.1, 13.1], "log10_prefactor": 18.1}, {"step": "Co(s) + Al* → CoAl(s)", "reaction_energy_eV": {"rev-vdW-DF2": -0.65, "r²SCAN+rVV10": -0.53, "optB88-vdW": -0.62, "RPBE": -0.77}}]}]}, "competing_reactions": {"fastest_steps_of_each_reactant_and_ligand": {"CoCp(CO)2*": [{"step": "CoCp(CO)2* → Co(cyclo[CCHCHCHCH])(CO)2* + H*", "rev-vdW-DF2": [-0.42, 0.25, 12.1, 12.2, 12.3], "r²SCAN+rVV10": [-0.61, 0.08, 13.0, 13.1, 13.1], "optB88-vdW": [-0.24, 0.45, 10.0, 10.4, 10.8], "RPBE": [-0.07, 0.6, 8.3, 9.1, 9.6], "bonds_at_the_saddle": "C–H 1.53 Å", "log10_prefactor": 14.4}, {"step": "CoCp(CO)2* → CoCp(CO)* + CO*", "values": "as above"}, {"step": "CoCp(CO)2* → Co(CO)2* + (Cp)*", "note": "Its top is the highest of several saddles. In DFT further bonds parted beyond its top.", "rev-vdW-DF2": [0.04, 0.75, 5.2, 6.5, 7.4], "r²SCAN+rVV10": [0.0, 0.72, 5.6, 6.8, 7.6], "optB88-vdW": [0.19, 4.2, 5.7, 6.7], "RPBE": [0.23, 2.8, 4.5, 5.7], "bonds_at_the_saddle": "Co–C 4.26 Å", "log10_prefactor": 13.1}, {"step": "CoCp(CO)2* → CoCp(CO)2(g)", "rev-vdW-DF2": [2.89, 2.89, -11.8, -6.5, -2.9], "r²SCAN+rVV10": [3.22, 3.22, -15.3, -9.4, -5.3], "optB88-vdW": [2.83, 2.83, -11.1, -6.0, -2.4], "RPBE": [1.26, 1.26, 5.6, 7.8, 9.3], "log10_prefactor": 18.9}], "Al(CH3CH(CH2)CH3)3*": [{"step": "Al(CH3CH(CH2)CH3)3* → Al(CH3CH(CH2)CH3)2* + CH3CH(CH2)CH3*", "values": "as above"}, {"step": "Al(CH3CH(CH2)CH3)3* → Al(CH3CH(CH2)CH3)3(g)", "rev-vdW-DF2": [1.84, 1.84, -0.7, 2.8, 5.2], "r²SCAN+rVV10": [2.13, 2.13, -3.8, 0.2, 3.0], "optB88-vdW": [1.87, 1.87, -1.0, 2.5, 5.0], "RPBE": [-0.48, 0.0, 13.0, 13.1, 13.1], "log10_prefactor": 18.9}], "(Cp)*": [{"step": "(Cp)* → cyclo[CCHCHCHCH]* + H*", "rev-vdW-DF2": [0.2, 0.78, 6.6, 7.9, 8.8], "r²SCAN+rVV10": [0.3, 0.87, 5.7, 7.1, 8.1], "optB88-vdW": [0.15, 0.74, 7.0, 8.2, 9.1], "RPBE": [0.2, 0.66, 7.9, 8.9, 9.7], "bonds_at_the_saddle": "C–H 1.69 Å", "log10_prefactor": 14.7}], "CO*": [{"step": "CO* → CO(g)", "values": "as above"}, {"step": "CO* → C* + O*", "rev-vdW-DF2": [0.25, 1.95, -8.1, -4.6, -2.2], "r²SCAN+rVV10": [0.12, 2.02, -9.0, -5.3, -2.8], "optB88-vdW": [0.19, 1.94, -8.1, -4.6, -2.2], "RPBE": [0.82, 2.34, -12.3, -8.1, -5.1], "bonds_at_the_saddle": "C–O 1.75 Å", "log10_prefactor": 12.5}], "CH3CH(CH2)CH3*": [{"step": "CH3CH(CH2)CH3* → CH3C(CH2)CH3* + H*", "values": "as above"}, {"step": "CH3CH(CH2)CH3* → CH3CH(CH)CH3* + H*", "rev-vdW-DF2": [-0.47, 0.25, 11.0, 11.3, 11.6], "r²SCAN+rVV10": [-0.59, 0.3, 10.5, 11.0, 11.3], "optB88-vdW": [-0.38, 0.29, 10.6, 11.0, 11.4], "RPBE": [-0.39, 0.28, 10.7, 11.1, 11.4], "bonds_at_the_saddle": "C–H 1.65 Å", "log10_prefactor": 13.6}]}, "the_precursor_alone": {"about": "One dose and purge of the precursor on the clean face at 400 °C, in rev-vdW-DF2's simulation.", "gases_given_off_less_taken_up_per_nm2": {"CO(g)": 8.9, "H2(g)": 6.6, "CoCp(CO)2(g)": -4.4}, "left_on_each_nm2": {"CCHCHCC*": 4.4, "Co*": 0.3}, "one_of_its_routes": "CoCp(CO)2(g) → Co(s) + CCHCHCC* + 2 CO(g) + 3/2 H2(g)", "steps": [{"step": "CoCp(CO)2(g) → CoCp(CO)2*", "values": "as above"}, {"step": "CoCp(CO)2* → CoCp(CO)* + CO*", "values": "as above"}, {"step": "CoCp(CO)* → Co(Cp)* + CO*", "values": "as above"}, {"step": "Co(Cp)* → Co(cyclo[CCHCHCHCH])* + H*", "rev-vdW-DF2": [0.32, 1.04, 2.7, 4.3, 5.5], "r²SCAN+rVV10": [0.18, 1.01, 3.0, 4.6, 5.7], "optB88-vdW": [0.46, 1.2, 0.9, 2.9, 4.3], "RPBE": [0.63, 1.37, -0.8, 1.5, 3.0], "bonds_at_the_saddle": "C–H 1.55 Å", "log10_prefactor": 13.5}, {"step": "Co(cyclo[CCHCHCHCH])* → Co* + cyclo[CCHCHCHCH]*", "rev-vdW-DF2": [0.59, 0.78, 5.4, 6.8, 7.7], "r²SCAN+rVV10": [1.8, 3.8, 5.2], "optB88-vdW": [0.52, 0.71, 6.2, 7.4, 8.3], "RPBE": [0.69, 0.83, 4.8, 6.3, 7.4], "bonds_at_the_saddle": "Co–C 2.81 Å", "log10_prefactor": 13.6}, {"step": "cyclo[CCHCHCHCH]* → cyclo[CCCHCHCH]* + H*", "rev-vdW-DF2": [-0.44, 0.43, 9.9, 10.5, 10.9], "r²SCAN+rVV10": [-0.65, 0.28, 11.4, 11.8, 12.0], "optB88-vdW": [-0.42, 0.46, 9.5, 10.2, 10.7], "RPBE": [-0.54, 0.31, 11.1, 11.5, 11.8], "bonds_at_the_saddle": "C–H 1.50 Å", "log10_prefactor": 14.3}, {"step": "cyclo[CCCHCHCH]* → CCHCHCHC*", "rev-vdW-DF2": [-1.17, 0.49, 8.0, 8.8, 9.5], "r²SCAN+rVV10": [-1.2, 0.56, 7.2, 8.2, 8.9], "optB88-vdW": [0.48, 8.1, 8.9, 9.5], "RPBE": [-1.21, 0.55, 7.4, 8.3, 9.0], "bonds_at_the_saddle": "C–C 2.10 Å", "log10_prefactor": 13.2}, {"step": "CCHCHCHC* → CCHCHCC* + H*", "rev-vdW-DF2": [0.36, 1.83, -4.7, -1.6, 0.6], "r²SCAN+rVV10": [0.25, 1.78, -4.2, -1.1, 1.0], "optB88-vdW": [0.44, 1.93, -5.7, -2.4, -0.1], "RPBE": [0.56, 2.08, -7.3, -3.7, -1.2], "bonds_at_the_saddle": "C–H 1.55 Å", "log10_prefactor": 14.5}, {"step": "CO* → CO(g)", "times": "2", "values": "as above"}, {"step": "2 H* → H2*, with no saddle by assumption", "times": "3/2", "note": "Many starts of H2* fell apart as they relaxed on the learned potential PET-MAD, so the simulation lets it split and rejoin with no saddle, beside any path that has one. DFT didn't test that.", "reaction_energy_eV": {"rev-vdW-DF2": 1.43, "r²SCAN+rVV10": 1.67, "optB88-vdW": 1.3, "RPBE": 1.2}}, {"step": "H2* → H2(g)", "times": "3/2", "rev-vdW-DF2": [0.04, 0.04, 11.6, 11.5, 11.4], "r²SCAN+rVV10": [0.04, 0.04, 11.7, 11.6, 11.5], "optB88-vdW": [0.05, 0.05, 11.5, 11.4, 11.3], "RPBE": [0.0, 0.0, 12.1, 11.9, 11.8], "log10_prefactor": 11.9}, {"step": "Co* → Co(s)", "values": "as above"}]}, "by_thermodynamics": {"about": "Each reactant's most favourable overall reaction by itself or with the film, whatever its rate, among the calculated solids and this network's gases, by rev-vdW-DF2's free energy at 300 °C.", "CoCp(CO)2": {"reaction": "4/3 CoAl(s) + CoCp(CO)2(g) → 2/3 Al2O3(s) + 7/3 Co(s) + 23/4 C(s) + 5/4 CH4(g)", "electronic energy, and free energy at 200, 300 and 400 °C with each gas at 1 bar, in eV": {"rev-vdW-DF2": [-8.32, -7.83, -7.73, -7.62], "r²SCAN+rVV10": [-9.39, -8.9, -8.8, -8.69], "optB88-vdW": [-8.74, -8.26, -8.15, -8.04], "RPBE": [-6.09, -5.61, -5.51, -5.4]}, "agreement": "The functionals agree on the sign at 300 °C, where they differ by up to 3.29 eV, or 44% of its mean size."}, "Al(CH3CH(CH2)CH3)3": {"reaction": "Al(CH3CH(CH2)CH3)3(g) → 1/4 Al4C3(s) + 9/2 C(s) + 27/4 CH4(g)", "electronic energy, and free energy at 200, 300 and 400 °C with each gas at 1 bar, in eV": {"rev-vdW-DF2": [-2.94, -6.81, -7.52, -8.21], "r²SCAN+rVV10": [-3.08, -6.95, -7.65, -8.34], "optB88-vdW": [-2.96, -6.83, -7.54, -8.23], "RPBE": [-3.07, -6.94, -7.64, -8.34]}, "agreement": "The functionals agree on the sign at 300 °C, where they differ by up to 0.13 eV, or 2% of its mean size."}}, "decomposition_in_the_gas": {"method": "Single points in Gaussian bases in our DFT code, on PBE0-D3(BJ) structures, for the single steps that a search with the learned potential OrbMol-v2 found likeliest. Saddles have transition-state theory's rates, and bonds that break without one a ceiling, from rejoining at every collision. The rates are for 10 Pa of the vapour in 100 Pa of N2, and are forward ones alone, so less is lost where the products rejoin. Surfaces, chains and routes of several steps aren't counted, and can be far faster. Against 5 measured rates of silanes' and aluminium alkyls' eliminations at high pressure, the rates were off by a mean factor of 18.1 in ωB97M-V, 19.8 in PBE0-D3(BJ) and 86.0 in r²SCAN-D4. As free-energy barriers, in ωB97M-V, 8 differences between them of over 0.2 eV (0.68 on average) were 29% off, and 100% had the right sign. So ωB97M-V missed our pass mark (tenfold, with differences under 50% off and 85% right in sign). No transition metal's rate was checked, nor the slowing at low pressure. These rates aren't in the simulation.", "CoCp(CO)2": {"fastest_at_400_°C": "CoCp(CO)2 → CoCp(CO) + CO", "doubts": ["Some of these results are doubtful; see the notes after them."], "log10 of a ceiling on the calculated channels' forward rate per second at 200, 300 and 400 °C": {"ωB97M-V": [4.1, 5.4, 6.0], "PBE0-D3(BJ)": [2.8, 4.5, 5.5], "r²SCAN-D4": [-2.6, 1.0, 3.4], "ωB97M(2)": [-14.5, -8.8, -4.8], "CCSD(T)": [-1.1, 2.2, 4.2]}, "notes_on_the_results": {"doubts": ["The fastest channel, CoCp(CO)2 → CoCp(CO) + CO, needs a change of spin, so its real rate may be lower by many powers of ten.", "ωB97M-V's energy of CoCp(CO)2 → CoCp(CO) + CO is 66 kJ/mol below CCSD(T)'s 187 (both electronic), so the main value is unsure.", "The energy of CoCp(CO)2 → CoCp(CO) + CO by ωB97M(2) lies 108 kJ/mol outside the other functionals' 121 to 201 (all electronic). Either side may be wrong."]}}, "Al(CH3CH(CH2)CH3)3": {"fastest_at_400_°C": "Al(CH3CH(CH2)CH3)3 → AlH(CH3CH(CH2)CH3)2 + CH3C(CH2)CH3", "doubts": ["Some of these results are doubtful; see the notes after them."], "log10 of the calculated channels' forward rate per second at 200, 300 and 400 °C": {"ωB97M-V": [1.4, 3.6, 5.1], "PBE0-D3(BJ)": [2.2, 4.3, 5.7], "r²SCAN-D4": [3.6, 5.4, 6.4], "ωB97M(2)": [1.1, 3.3, 4.9], "CCSD(T)": [1.1, 3.3, 4.9]}, "notes_on_the_results": {"doubts": ["This molecule is one of the check's. At 140 °C and high pressure, ωB97M-V's rate for single molecules is 280 times too fast."]}}}}, "simulated_growth": {"about": "Simulated every 25 °C. Growth is the metal's atoms a nm² in the last cycle, and counts from 0.15. It's unlimited, as in chemical vapour deposition, if it's over 30 or if a dose of the precursor by itself still deposits over a quarter as much after 200 to 1,900 s of it, on the shared steps, which lack any traps or routes that this cycle's add. That deposit may then still be changing, by tenfold or more. What one reactant deposits otherwise is named at about that share, and etching is a net loss of the metal. Such rates assume an endless supply of gas. Self-limited growth needn't be saturated, since the cycle may clear the residues that stop a reactant by itself. A window is where growth is self-limited, the metal's share of the deposit is within 9 at.% of the film's, the precursor doesn't go on depositing with its residues, and no foreign solid is named. One is named only if it's favoured at the end of every dose (in unlimited growth, of the precursor's), among the elements and the incomplete set of compounds, nearly all binary, that were calculated. The face also has to hold over one atom a nm² of each of its foreign elements, even if only in whole ligands, so a solid may be favoured within a window too. Of several, the one that gains most for each of its atoms is named, though another may be more stable. All four functionals put every checked deposition from a halide, a carbonyl or RuO4 too far uphill, by about half of its enthalpy's mean size, so a lack of growth, or etching, may be false even where they agree.", "doubt": "The precursor's carbon has no sink in the model's main runs, so any that stays shuts the face, and limits the growth by assumption. A lack of deposition by the precursor alone, or a window's upper end, is therefore no sign that it's stable. In the other limit, if its carbon can also become graphite with no barrier, which may be too easy, the precursor alone first goes on depositing at 350 °C in rev-vdW-DF2. Only bare C atoms and chains become graphite, so any other fragments can jam the face, and delay that by over 100 K.", "rev-vdW-DF2": {"outcomes": {"50 to 650 °C": "no growth of CoAl, with solid C favoured"}, "°C": [100, 150, 200, 250, 300, 350, 400], "Co in a cycle": [0, 0, 0, 0, 0, 0, 0], "Al in a cycle": [0, 0, 0, 0, 0, 0, 0], "Co from the precursor alone, with no sink for its carbon": [0, 0, 0, 0, 0, 0, 0], "Co from the precursor alone, if its residues can form solids, and its carbon graphite, with no barrier": [0, 0, 0, 0, 0, 0.34, 4.4], "C left in broken ligands by its first dose": [12, 12, 15, 22, 22, 22, 22], "at_400_°C_where_the_cycles_give_no_growth": {"left_on_each_nm2": {"CCHCHCC*": 4.4, "Al(CH3CH(CH2)CH3)2*": 0.3, "Co*": 0.29}}}, "r²SCAN+rVV10": {"outcomes": {"50 to 650 °C": "no growth of CoAl, with solid C favoured"}, "°C": [100, 150, 200, 250, 300, 350, 400], "Co in a cycle": [0, 0, 0, 0, 0, 0, 0], "Co from the precursor alone, with no sink for its carbon": [0, 0, 0, 0, 0, 0, 0], "Co from the precursor alone, if its residues can form solids, and its carbon graphite, with no barrier": [0, 0, 0, 0, 0, 4.4, 4.5], "C left in broken ligands by its first dose": [12, 11, 12, 15, 22, 22, 22], "at_400_°C_where_the_cycles_give_no_growth": {"left_on_each_nm2": {"CCHCHCC*": 4.4, "Al(CH3CH(CH2)CH3)2*": 0.51, "CCC*": 0.057}}}, "optB88-vdW": {"outcomes": {"50 to 650 °C": "no growth of CoAl, with solid C favoured"}, "°C": [100, 150, 200, 250, 300, 350, 400], "Co in a cycle": [0.0062, 0, 0, 0, 0, 0, 0], "Al in a cycle": [0, 0, 0, 0, 0, 0, 0], "Co from the precursor alone, with no sink for its carbon": [0.0071, 0, 0, 0, 0, 0, 0], "Co from the precursor alone, if its residues can form solids, and its carbon graphite, with no barrier": [0.0071, 0, 0, 0, 0, 0, 4.1], "still_changing_in_the_last_cycle": "125 °C", "C left in broken ligands by its first dose": [7.4, 7.3, 19, 22, 22, 22, 22], "at_400_°C_where_the_cycles_give_no_growth": {"left_on_each_nm2": {"CCHCHCC*": 4.4, "Al(CH3CH(CH2)CH3)2*": 0.75, "Co*": 0.36, "Al(Cp)*": 0.053}}}, "RPBE": {"outcomes": {"50 to 650 °C": "no growth of CoAl, with solid C favoured"}, "°C": [100, 150, 200, 250, 300, 350, 400], "Co in a cycle": [0, 0, 0, 0, 0, 0, 0], "Al in a cycle": [0, 0, 0, 0, 0, 0, 0], "Co from the precursor alone, with no sink for its carbon": [0, 0.015, 0, 0, 0, 0, 0], "Co from the precursor alone, if its residues can form solids, and its carbon graphite, with no barrier": [0, 0.015, 0, 0, 0, 0.048, 0.54], "still_changing_in_the_last_cycle": "175 °C", "earlier_cycles_that_did_grow_where_the_last_doesn't,_if_ten_or_more": {"225 °C": 10, "300 °C": 10, "325 °C": 10}, "C left in broken ligands by its first dose": [0, 0.24, 8.0, 14, 14, 14, 14], "at_400_°C_where_the_cycles_give_no_growth": {"left_on_each_nm2": {"CCC*": 3.5, "Co*": 1.9, "CCHCC*": 1.2, "CCHCHCC*": 0.28}}}, "rev-vdW-DF2, if every adsorbate crowds every other": {"50 °C": "no growth of CoAl", "75 to 650 °C": "no growth of CoAl, with solid C favoured"}}, "one_simulated_cycle": {"about": "Cycle 100 of rev-vdW-DF2's simulation at 400 °C, on each nm². Only the largest amounts are given.", "doses": [{"dose": "CoCp(CO)2", "gases_given_off_less_taken_up": {}, "left_after_its_purge": {"CCHCHCC*": 4.4, "Al(CH3CH(CH2)CH3)2*": 0.3, "Co*": 0.29}, "change_in_solids": {}}, {"dose": "Al(CH3CH(CH2)CH3)3", "gases_given_off_less_taken_up": {}, "left_after_its_purge": {"CCHCHCC*": 4.4, "Al(CH3CH(CH2)CH3)2*": 0.3, "Co*": 0.29}, "change_in_solids": {}}]}, "simulated_window_up_to_400_°C": {"rev-vdW-DF2": "none", "r²SCAN+rVV10": "none", "optB88-vdW": "none", "RPBE": "none", "agreement": "No functional has one.", "rev-vdW-DF2, if every adsorbate crowds every other": "none"}}